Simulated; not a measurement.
{"material": "A free film of antipolar orthorhombic (Pbca) ZrO2 with (010) faces, 6 layers of cations thick, at its crystal's own lattice, with 2 × (O replaced by NH) on each face of the cell", "series": ["A free film of antipolar orthorhombic (Pbca) ZrO2 with (010) faces, 6 layers of cations thick, at its crystal's own lattice, with both faces ended alike. What changes is the ending.", "A free film of a compound in the phase antipolar orthorhombic (Pbca) with (010) faces, 6 layers of cations thick, at its crystal's own lattice, with 2 × (O replaced by NH) on each face of the cell. What changes is the compound."], "method": "Plane-wave PAW DFT in VASP 6.6.1, with static nuclei and a 600 eV cutoff, on a neutral periodic film of Zr24O44N4H4 with 14 Å of vacuum and a dipole correction. It was cut from the crystal's r²SCAN+rVV10 structure (indexed on a cell of 10.068, 5.263 and 5.085 Å at 90.0°, 90.0° and 90.0°), with a face of 5.085 × 10.068 Å at 90.0°. Energies are on a 2×1 k-mesh that is shifted off Γ. Levels are on a 2×2 one with Γ, which can miss a band's edge, and so are HSE06's energies, as differences from r²SCAN+rVV10's. One-shot HSE06 is HSE06's energy and levels on r²SCAN+rVV10's orbitals, without self-consistency. There is no vibrational energy, substrate or electrode. The learned potential PET-MAD, with an electrostatic term of ours, relaxed 1468 arrangements of a face on 4 cuts of the crystal, with the inside held, and then 95 whole films. It also relaxed 19 starts made from the forms that like films take at another thickness or strain, in a smaller cell or in a like compound. This film comes from such a start. With steps from PET-MAD, r²SCAN+rVV10 relaxed 7 structures, and this is the lowest that keeps the phase. The others ended +0.09, +0.17, +0.38, +0.63, +0.80 and +0.81 eV from it. No larger cell was searched, and no other phase unless this film or a like one fell into it. Every atom was free, with no symmetry. The other functionals' values are single points on that structure and on its crystal's. By our own marks, a film keeps its phase if at most a twentieth of its middle layers' bonds break, as few are new, and as vectors they lie within 0.35 Å of the crystal's on average. A bond that moves by over 1.2 Å counts as broken.", "known_errors": ["We have no measured energy for this sort of ending.", "The crystals' ionisation energies in HSE06, one-shot or self-consistent, against 9 from photoemission on oxides and GaN: 7% off on average (our mark is 10%), and 3 are too large in size; the changes between them are 71% off (mark 50%), and 24 of 27 go the right way. This missed our marks.", "A search with twice the effort, from another seed, found a lower form, by over 0.02 J/m², in 3 of 34 films with an ending or moved ions that keep their phase. The largest gain was 0.09 J/m², or 8% of their mean surface energy.", "The records give the forms so found, but a film with no such start may have missed as much.", "With hydrogen on the faces, the levels depend on which of several nearly tied arrangements is lowest. In 33 of our first 94 watered films with several forms, those within 0.1 eV of each other differed by over 0.5 eV in the vacuum's step, and by up to 1.9 eV, or 30% of an ionisation energy.", "In PBEsol, Quantum ESPRESSO's energies for each area differ from VASP's by 1.1% on average, in 82 of our bare films.", "On average over the 319 of our bare ZrO2 films that had both, one-shot HSE06 differs from self-consistent HSE06 by 0.2% in the energy for each area, +0.05 eV (+0.6%) in the ionisation energy and +0.12 eV (+2.4%) in the gap."], "doubts": ["Some of these results are doubtful; see the notes after them."], "thickness_at_the_crystal's_density_nm": 1.58, "r²SCAN+rVV10_phase": "Of the 84 bonds that its middle has as cut, it has broken 0, and it has made 0 new. As vectors they lie 0.07 Å from the crystal's. The coordination there is 6.8. So it keeps its phase.", "energies": {"about": "The film's energy over that of its crystal and the gases, for the area of its two faces, so it's their mean. The cell takes up 4 NH3 and gives off 4 H2O, as free molecules at 0 K.", "surface_energy_J_per_m2": {"r²SCAN+rVV10": 2.533, "r²SCAN": 2.301, "PBEsol": 2.062, "LDA": 2.273, "one-shot HSE06": 2.067, "spread_as_percent_of_the_main_value": 19}, "the_compound's_usual_phase": "monoclinic (P2₁/c)", "the_film's_energy_over_that_phase's_crystal_and_the_gases_meV_per_cation": {"r²SCAN+rVV10": 695.6, "r²SCAN": 652.4, "PBEsol": 590.2, "LDA": 631.6, "one-shot HSE06": 604.8}, "its_own_crystal's_part_of_that_meV_per_cation": {"r²SCAN+rVV10": 21.0, "r²SCAN": 39.8, "PBEsol": 41.0, "LDA": 26.4, "one-shot HSE06": 54.5}, "coverage": "3.91 × (O replaced by NH) per nm²", "energy_of_the_change_from_the_bare_film_eV": {"for": "each (O replaced by NH)", "r²SCAN+rVV10": 0.892, "r²SCAN": 0.928, "PBEsol": 0.778, "LDA": 0.757, "one-shot HSE06": 0.833, "methods_agree_on_the_sign": "yes"}}, "r²SCAN+rVV10_stress": {"about": "The film's stress beyond its crystal's, as the mean of its two faces. It's positive where a face would shrink, and x is along the cell's first axis.", "surface_stress_N_per_m": {"xx": -3.26, "yy": -4.65, "xy": 0.0}}, "levels_eV": {"the_top's_vacuum_over_the_bottom's": {"r²SCAN+rVV10": -0.01, "r²SCAN": -0.01, "PBEsol": -0.01, "LDA": -0.01}, "about_the_edges": "Against the vacuum beside each face. The film's own edges are its last filled and first empty levels, wherever in the film they lie. The crystal's edges are those of the bulk, placed by the mean potential at the middle layers' cations, so they leave out surface states and confinement.", "the_film's_own_edges": {"r²SCAN+rVV10": {"top": {"ionisation_energy": 6.94, "electron_affinity": 3.36}, "bottom": {"ionisation_energy": 6.95, "electron_affinity": 3.36}, "gap": 3.59}, "one-shot HSE06": {"top": {"ionisation_energy": 7.56, "electron_affinity": 2.89}, "bottom": {"ionisation_energy": 7.57, "electron_affinity": 2.9}, "gap": 4.67}}, "the_crystal's_edges": {"r²SCAN+rVV10": {"top": {"ionisation_energy": 7.72, "electron_affinity": 3.37}, "bottom": {"ionisation_energy": 7.73, "electron_affinity": 3.37}, "gap": 4.36}, "one-shot HSE06": {"top": {"ionisation_energy": 8.47, "electron_affinity": 2.9}, "bottom": {"ionisation_energy": 8.48, "electron_affinity": 2.9}, "gap": 5.57}}, "change_in_the_crystal's_ionisation_energy_from_the_bare_film_as_the_faces'_mean": {"r²SCAN+rVV10": -1.21, "one-shot HSE06": -1.21, "methods_agree_on_the_sign": "yes"}}, "r²SCAN+rVV10_structure": {"about": "Coordinations are Hoppe's effective ones, with their weighted bond lengths. An anion's charge is Bader's, with its hydrogens'. A face's anions are those down to 1.2 Å under its outer layer of cations.", "space_group_within_0.05_A": "P2_1", "its_cut_leaves_two_like_faces": true, "the_crystal": {"coordination": 6.8, "bond_A": 2.151, "bader_charge_e": 2.68, "anions": ["8 O on 3 cations at 2.12 Å, -1.33 e", "8 O on 4 cations at 2.19 Å, -1.35 e"]}, "layers_of_cations_from_the_top": {"coordination": [5.5, 6.5, 6.8, 6.8, 6.5, 5.5], "bond_A": [2.087, 2.14, 2.148, 2.148, 2.14, 2.087], "bader_charge_e": [2.57, 2.64, 2.68, 2.68, 2.64, 2.57]}, "spacings_between_them_A": [2.481, 2.634, 2.642, 2.634, 2.481], "their_changes_from_the_crystal's_percent": [-5.7, 0.1, 0.4, 0.1, -5.7], "each_face's_anions_and_any_foreign_ones_inside": {"top": ["1 NH2 on 2 cations at 2.26 Å, -0.61 e", "3 O on 2 cations at 1.98 Å, -1.25 e", "2 O on 3 cations at 2.10 Å, -1.33 e", "2 O on 4 cations at 2.26 Å, -1.38 e"], "bottom": ["1 NH2 on 2 cations at 2.26 Å, -0.61 e", "3 O on 2 cations at 1.98 Å, -1.25 e", "2 O on 3 cations at 2.10 Å, -1.33 e", "2 O on 4 cations at 2.26 Å, -1.38 e"], "inside": ["2 N on 4 cations at 2.08 Å, -1.64 e"]}, "cell_A": [[5.085, 0.0, 0.0], [0.0, 10.068, 0.0], [0.0, 0.0, 31.5]], "fractional_positions": {"H": "0.5011 0.9784 0.7774; 0.3095 0.0915 0.7552; 0.6902 0.5915 0.2448; 0.4986 0.4784 0.2226", "N": "0.4485 0.0201 0.7493; 0.5309 0.9925 0.6617; 0.4687 0.4924 0.3383; 0.5511 0.5201 0.2507", "O": "0.9738 0.4975 0.7416; 0.9988 0.2182 0.7398; 0.5568 0.7505 0.7395; 0.4415 0.2321 0.6865; 0.0675 0.7235 0.6851; 0.4605 0.4936 0.6763; 0.0261 0.9926 0.6748; 0.9609 0.4943 0.6594; 0.9358 0.2446 0.6556; 0.5666 0.7358 0.6530; 0.3777 0.2955 0.6037; 0.1231 0.7940 0.6036; 0.0035 0.0316 0.5838; 0.4964 0.5312 0.5836; 0.9955 0.5266 0.5827; 0.5025 0.0285 0.5826; 0.8735 0.2914 0.5648; 0.6236 0.7932 0.5641; 0.3712 0.2169 0.5205; 0.1275 0.7167 0.5201; 0.5039 0.4830 0.5032; 0.9960 0.9817 0.5031; 0.0035 0.4817 0.4969; 0.4957 0.9830 0.4968; 0.8720 0.2167 0.4799; 0.6283 0.7169 0.4795; 0.3759 0.2932 0.4359; 0.1260 0.7913 0.4352; 0.4970 0.5285 0.4173; 0.0041 0.0265 0.4173; 0.5031 0.0312 0.4164; 0.9960 0.5316 0.4162; 0.8764 0.2940 0.3964; 0.6218 0.7954 0.3963; 0.4329 0.2357 0.3470; 0.0637 0.7446 0.3443; 0.0388 0.9943 0.3406; 0.9735 0.4925 0.3253; 0.5393 0.9936 0.3236; 0.9321 0.2234 0.3149; 0.5580 0.7320 0.3135; 0.4427 0.2505 0.2604; 0.0006 0.7180 0.2602; 0.0259 0.9974 0.2583", "Zr": "0.7512 0.6158 0.7073; 0.7438 0.1175 0.7056; 0.1457 0.3650 0.7035; 0.3395 0.8626 0.7009; 0.2626 0.1174 0.6333; 0.2416 0.6195 0.6319; 0.7586 0.8918 0.6193; 0.7340 0.3880 0.6177; 0.2522 0.8910 0.5482; 0.2461 0.3911 0.5475; 0.7458 0.1193 0.5360; 0.7542 0.6231 0.5360; 0.2453 0.1231 0.4640; 0.2537 0.6193 0.4639; 0.7534 0.8911 0.4525; 0.7473 0.3910 0.4518; 0.2655 0.8879 0.3823; 0.2409 0.3918 0.3807; 0.7579 0.1195 0.3680; 0.7369 0.6173 0.3666; 0.6601 0.3625 0.2990; 0.8540 0.8649 0.2965; 0.2558 0.6175 0.2944; 0.2484 0.1157 0.2926"}}, "notes_on_the_results": {"doubts": ["The bare film that its change counts from is only metastable, 0.05 J/m² over one that has left the phase, in r²SCAN+rVV10."]}, "run_times": ["a crystal's r²SCAN+rVV10 relaxation in VASP, with steps from PET-MAD, 2 runs (12 to 24 atoms): 274 to 554 s each on 16 vCPUs (AMD EPYC).", "a search of the faces with the learned potential PET-MAD, 11 runs (72 to 76 atoms): 163 to 750 s each on 16 vCPUs (AMD EPYC, Intel Xeon).", "a film's r²SCAN+rVV10 relaxation in VASP, with steps from PET-MAD, 11 runs (72 to 76 atoms): 722 to 1,473 s each on 16 vCPUs (AMD EPYC, Intel Xeon).", "relaxations with the learned potential PET-MAD, 8 runs (72 to 76 atoms): 33 to 71 s each on 8 vCPUs (AMD EPYC, Intel Xeon).", "a film's single points in VASP, in r²SCAN+rVV10, r²SCAN, PBEsol and the LDA, with Bader's charges by critic2, 2 runs (72 to 76 atoms): 2,206 to 2,414 s each on 16 vCPUs (AMD EPYC, Intel Xeon).", "a film's one-shot HSE06 single point in VASP, after one in r²SCAN+rVV10, 2 runs (72 to 76 atoms): 1,713 to 1,854 s each on 32 vCPUs (AMD EPYC, Intel Xeon).", "a crystal's single points in VASP, in r²SCAN+rVV10, r²SCAN, PBEsol and the LDA, with Bader's charges by critic2 (24 atoms): 484 s on 8 vCPUs (AMD EPYC).", "a crystal's one-shot HSE06 single point in VASP, after one in r²SCAN+rVV10, 2 runs (24 atoms): 330 to 355 s each on 16 vCPUs (AMD EPYC).", "a crystal's single points in VASP, in r²SCAN+rVV10, r²SCAN, PBEsol and the LDA, with Bader's charges by critic2, 2 runs (12 to 24 atoms): 179 to 523 s each on 16 vCPUs (AMD EPYC).", "a crystal's one-shot HSE06 single point in VASP, after one in r²SCAN+rVV10 (12 atoms): 197 s on 8 vCPUs (AMD EPYC).", "a molecule's r²SCAN+rVV10 relaxation in VASP, and its single points in the other functionals, 2 runs (3 to 4 atoms): 344 to 457 s each on 16 vCPUs (AMD EPYC, Intel Xeon)."]}